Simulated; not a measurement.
{"formula": "Cs4CeSm3S8", "space_group": "R-3m", "property": "effective masses", "method": {"name": "r²SCAN+rVV10 without spin–orbit coupling or phonons, as the bare bands' conductivity masses, averaged over each edge's carriers at 300 K", "program": "Our DFT code and BoltzTraP2 26.3.1", "known_error": "We have no test on magnets or on bands as narrow as its holes', whose masses depend strongly on the functional, and whose real carriers often hop as small polarons."}, "notes": ["A carrier's mass is the harmonic mean over directions.", "The distance to the next band is the least at one k-point, among the states within 0.1 eV of the edge.", "A density-of-states mass is that of one band with both spins which would hold as many carriers.", "Real 4f levels, which are left out, can lie within the gap, and then take the place of a band edge.", "The moments are held in their order, which a real crystal may have lost at 300 K. Another order, even of nearly the same energy, can halve or double a heavy mass.", "Values are capped at 50 mₑ. A heavier mass is only rough, and the interpolation's noise can make it far too light.", "The calculated cell is nearly 4 copies of a smaller one. That folds the bands, so the next band can be the same one, brought from another wavevector.", "The remaining notes are on the crystal's structure and ground state.", "Sm is calculated as trivalent, with its 4f electrons held in the core, so their moment and levels are left out. Its PAW file is pslibrary's, regenerated with an added f projector that was set by agreement with VASP.", "r²SCAN leaves the 4f electron of trivalent Ce at the Fermi level, which can make an insulator a metal. A partly filled 4f shell has several states in r²SCAN, and a calculation can end in one that is up to 0.1 eV per atom above the lowest. Sm's empty 4f level may really lie below the conduction band, and narrow the gap.", "Beside the open 4f shell of trivalent Ce, Eu or Yb, the gap in r²SCAN+rVV10 usually opens at the 4f levels, and was 4 to 8 times too narrow in our tests on five oxides.", "r²SCAN+rVV10 can choose the wrong magnetic order, or give one to a crystal that really has none."], "caution": "Some of these results are doubtful; see the notes after them.", "values": {"electron_mass_mₑ": 0.55, "electron_masses_by_direction_mₑ": {"in the ab plane": 0.52, "along c": 0.63}, "electron_density_of_states_mass_mₑ": 0.88, "effective_density_of_conduction_states_at_300_K_per_cm3": 2.1e+19, "distance_to_the_next_conduction_band_of_its_spin_eV": 0.0, "distance_to_the_conduction_bottom_of_the_other_spin_eV": 0.02, "hole_mass_mₑ": "over 50", "hole_masses_by_direction_mₑ": {"in the ab plane": "over 50", "along c": "over 50"}, "hole_density_of_states_mass_mₑ": 15, "effective_density_of_valence_states_at_300_K_per_cm3": 1.4e+21, "distance_to_the_next_valence_band_of_its_spin_eV": 1.97, "distance_to_the_valence_top_of_the_other_spin_eV": 1.95}, "structure": {"cell": {"a": 8.349, "c": 24.109}, "sites": [["Cs", "3a", 0, 0, 0], ["Cs", "9e", 0.5, 0, 0], ["Ce", "3b", 0, 0, 0.5], ["Sm", "9d", 0.5, 0, 0.5], ["S", "6c", 0, 0, 0.2287], ["S", "18h", 0.1645, 0.8355, 0.1044]], "relaxed_in": "r²SCAN+rVV10", "starting_structure": "a calculated one from the Alexandria database"}, "ground_state": {"method": "r²SCAN+rVV10", "program": "our DFT code", "energy_above_hull_meV_per_atom": 4, "magnetic_order_without_the_4f_moments_of_Sm": "ferromagnetic", "kind_of_order_is_decided_in_this_method": false}, "notes_on_the_results": {"notes": ["Two bands of one spin meet at the conduction bottom, to within 5 meV.", "Holes: 770 mₑ in the ab plane and 790 along c, with a harmonic mean of 780. Their density-of-states mass, that of one band with both spins which would hold as many carriers as all their valleys do, is 14.9 mₑ. At the edge's own wavevector, the next band of its spin lies 1.97 eV lower. Among the states within 0.1 eV of the edge, that vertical distance is no smaller. The other spin's edge lies about 1.95 eV lower.", "The gap of these bands, 0.52 eV, is well under HSE06's, 2.70, so their edges may be other states than the real ones, or have other shapes.", "The conduction band may be cerium's 4f, which r²SCAN misplaces.", "The remaining notes are on the crystal's structure and ground state.", "The magnetic order is undecided, since the lowest states are too close to rank with confidence."]}, "run_times": {"this_property": ["Our DFT code, r²SCAN+rVV10 single point with band energies, 6 runs (16 atoms, 108 k-points, spin-polarised): from 35 s (bands at 17 k-points) to 3.0 min (bands at 320 k-points) on 16 vCPUs, summing to 8.9 min.", "BoltzTraP2, band interpolation and Boltzmann transport (16 atoms, 7 bands, 371 irreducible k-points): 8 s on 4 vCPUs (AMD EPYC).", "Together these used 2.4 vCPU-hours."]}}